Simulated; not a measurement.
{"formula": "Hf2Mn3Al", "space_group": "P6_3/mmc", "property": "magnetic moments under pressure", "method": {"name": "r²SCAN, from cells of slightly less and more volume with the shape and atoms relaxed, at 0 K", "program": "dft", "known_error": "In our tests of r²SCAN on three strongly magnetic metals, the net moment's fall with pressure was within 12% of the measured one in two of them, but three times too small in YFe₂, and in 29 crystals whose d ln m/d ln V was 1 or more, another meta-GGA found no magnetic order in half, and typically differed by a factor of two in the rest."}, "notes": ["r²SCAN can give V, Cr or Mn moments that are too large, or that the real metal lacks, and may then make it far too soft. In one test, on ten metals in which a third or more of the atoms were of those elements and had at least 1 μB, three bulk moduli were 24 to 43% below the measured ones, and the rest within 18%.", "The values leave out spin–orbit coupling.", "The remaining notes are on the crystal's structure and ground state.", "r²SCAN can give a metal moments that are too large, or that the real one lacks, and can choose the wrong order.", "r²SCAN's large moments on Mn made several metals' volumes over 5% too large in our tests."], "caution": "The crystal's structure or ground state is in some doubt; see the notes after the results.", "structure": {"cell": {"a": 5.18, "c": 8.391}, "sites": [["Hf", "4f", "1/3", "2/3", 0.067], ["Mn", "6h", 0.8281, 0.6562, 0.25], ["Al", "2a", 0, 0, 0]], "relaxed_in": "r²SCAN", "starting_structure": "a calculated one from the Open Quantum Materials Database"}, "values": {"log_moment_slope_with_log_volume": 1.42, "hydrostatic_bulk_modulus_GPa": 95.5}, "ground_state": {"method": "r²SCAN", "program": "dft", "energy_above_hull_meV_per_atom": 2, "magnetic_order": "antiferromagnetic"}, "notes_on_the_results": {"notes": ["With 2% less and more volume (steps of 0.02 in ln V), and the shape and atoms relaxed, in the same magnetic order, the pressure changes by +1.96 and −1.86 GPa, which is a bulk modulus of 95.5 GPa. Each 1% of volume changes a by 0.34% and c by 0.31%.", "The integral of the spin density's size, which is 1.83 μB per atom, changes by −2.95% when squeezed and by +2.73% when stretched, so d ln m/d ln V is 1.42.", "The remaining notes are on the crystal's structure and ground state.", "A non-collinear magnetic order, of which none was calculated, is likely to be lower.", "In its magnetic order, a distortion strains the crystal by up to 1.9% and shifts atoms by up to 0.03 Å, which is averaged out in the structure that is given."]}, "run_times": {"this_property": ["r²SCAN relaxation in a fixed cell, 6 runs (12 atoms, 500 k-points, spin-polarised): from 28 s (1 step) to 1.8 min (3 steps) on 16 vCPUs, summing to 7.6 min."]}}